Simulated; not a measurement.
{"formula": "BeSiAs2", "space_group": "I-42d", "property": "point defect", "of": {"defect": "As vacancy"}, "method": {"name": "r²SCAN supercell at one k-point, searched from several starting structures in PBEsol, corrected for its size, and set against HSE06's band edges", "program": "VASP 6.6.1, with our DFT code for the band edges and the permittivity, and pydefect 0.10.1 for the correction", "known_error": "Seven anion vacancies' levels were 0.6 eV from measured ones on average; formation energies were 0.5 eV off for Schottky and Frenkel pairs, nearly all in halides, and a like calculation of neutral oxygen vacancies was 0.8 eV off."}, "notes": ["Charges from +3 to −1 were calculated, in a supercell of 48 atoms whose images lie 10.0 Å apart. There, at one mean-value k-point, away from Γ, VASP relaxed twelve defect structures with PBEsol, and then, with r²SCAN, the best at each charge that the defect held. A relaxation stops, often at its first step in the second functional, once it is predicted to gain under 4 meV more in the first or 8 meV in the second, and that gain is counted. One that runs out of steps may have up to 50 meV left. The size correction (after Kumagai and Oba) uses a static permittivity of 10.5 to 10.8 by axis.", "The remaining notes are on the crystal's structure and ground state.", "The gap in r²SCAN is typically 20 to 30% too narrow, by our tests."], "structure": {"cell": {"a": 5.334, "c": 10.646}, "sites": [["Be", "4a", 0, 0, 0], ["Si", "4b", 0, 0, 0.5], ["As", "8d", 0.2331, 0.25, 0.125]], "relaxed_in": "r²SCAN", "starting_structure": "a calculated one from the Materials Project"}, "values": {"host_band_gap_eV": 1.66, "stable_charges": [1, 0, -1], "transition_levels": [{"charges": "+1/0", "above_valence_band_eV": 0.64, "below_conduction_band_eV": 1.02}, {"charges": "0/-1", "above_valence_band_eV": 1.3, "below_conduction_band_eV": 0.36}], "formation_energy_with_fermi_level_at_valence_band_top_eV": {"+1": 2.15, "0": 2.79, "-1": 4.09}, "formation_energy_with_fermi_level_in_mid_gap_eV": 2.79, "growth_for_these_energies": {"favours_the_defect": "most", "chemical_potentials_from_elements_at_0_K_eV": {"As": -0.59}, "in_equilibrium_with": ["elemental Be", "elemental Si"]}, "opposite_growth": {"chemical_potentials_from_elements_at_0_K_eV": {"As": 0.0}, "in_equilibrium_with": ["elemental As"], "adds_to_formation_energy_eV": 0.59}, "unpaired_electrons": {"+1": 0, "0": 1, "-1": 0}, "capture_of_a_carrier": {"charge_before": 1, "captures": "electron", "zero_phonon_line_eV": 1.02, "relaxation_energy_eV": 0.22, "mean_phonon_energy_meV": 33, "huang_rhys_factor": 6.9, "classical_barrier_to_nonradiative_capture_eV": 0.71, "emission_peak_if_radiative_eV": 0.8, "emission_width_at_300_K_eV": 0.27}}, "ground_state": {"method": "r²SCAN", "program": "our DFT code", "energy_above_hull_meV_per_atom": 0, "magnetic_order": "none"}, "notes_on_the_results": {"notes": ["Aligned by the mean electrostatic potential, HSE06's valence-band top lies 0.24 eV below r²SCAN's, and its conduction-band bottom 0.10 eV above r²SCAN's, whose gap is 1.32 eV with the supercell's settings. Unless it is said below, a deep level stays put while those edges move, so its depth changes by that edge's shift.", "At a charge of +1, its 2 nearest Be (at first 2.26 Å away) move about 0.4 Å outwards, and its 2 nearest Si (at first 2.36 Å away) move about 0.2 Å inwards. At a charge of 0, with one unpaired electron and 52% of the atoms' spin on two Si, its 2 nearest Be (at first 2.26 Å away) move about 0.3 Å outwards, and its 2 nearest Si (at first 2.36 Å away) move about 0.25 Å inwards. At a charge of −1, its 2 nearest Be (at first 2.26 Å away) move by up to 0.3 Å outwards and 0.4 Å inwards, and its 2 nearest Si (at first 2.36 Å away) move about 0.3 Å inwards.", "At a charge of +1 the defect can capture an electron from the conduction-band bottom, which frees 1.02 eV. The atoms then move, by 2.4 amu^½ Å in mass-weighted distance, and give 0.22 eV to phonons, so the emission peaks at 0.80 eV. By the forces that set off that motion, the phonons' mean energy is 33 meV, and so the Huang–Rhys factor is 6.9. That makes the band 0.20 eV wide at half its height in the cold, and 0.27 eV at 300 K. The two states' parabolas cross 0.71 eV up, which is the classical barrier to capture without light. Any error in HSE06's gap passes into these energies. Stiff modes rule the phonons' mean energy, so the Huang–Rhys factor is a lower bound. In our tests in GaN, this method's emission peaks were 0.15 to 0.9 eV too low."]}, "run_times": {"this_property": ["Our DFT code, r²SCAN single point (8 atoms, 75 k-points): 7 s on 4 vCPUs (AMD EPYC).", "Our DFT code, HSE06 single point with band energies (8 atoms, 5×5×5 k-mesh, bands at 2 k-points): 38 s on 16 vCPUs (AMD EPYC).", "Our DFT code, r²SCAN single point with band energies (8 atoms, 147 k-points, bands at 4 k-points): 8 s on 4 vCPUs (AMD EPYC).", "Our DFT code, r²SCAN DFPT Γ-point phonons, permittivity and Born charges with their ground state (8 atoms, 147 k-points, further k-points of its own for the field's response): 25 s on 16 vCPUs (AMD EPYC).", "pydefect, finite-size charge corrections, 12 runs: 1 to 4 s each on 4 vCPUs (AMD EPYC), summing to 33 s.", "Its runs, timed or not, include those on the perfect crystal, and any on an element, but not those behind its hull of competing phases."]}}